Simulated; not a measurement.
{"formula": "Sr8CuGa2", "space_group": "C2/m", "property": "relaxed structure and formation energy", "method": {"name": "r²SCAN", "program": "dft", "known_error": "On alloys and other crystals with few anions or none in our tests, it missed measured formation enthalpies by 0.05 eV per atom and volumes by 1.5% on average. Its competing phases and elements may have used any of our builds. Put on one zero, their energies agreed within 0.13 meV per atom in nine of ten, but about one magnetic run in fifty ended in another state."}, "notes": ["A learned potential took the relaxation's first steps, and DFT finished it. No distortion of lower symmetry was looked for, except any that an order of spins or orbitals brings, so the crystal may be unstable against one.", "The hull is built from a list of measured and predicted phases of these elements, in the same method. Most of those were relaxed by a learned potential and then loosely by DFT, which in a few left the potential's cell as it was.", "In our tests the cohesive energies of 22 transition metals missed by 0.4 eV per atom on average, and a compound carries its elements' errors in proportion.", "The states at the Fermi level are averaged over about 0.1 eV.", "A label such as Sr1 counts that element's sites, in the structure's order.", "The formation energy is relative to fcc Sr (ferromagnetic in r²SCAN, unlike the real metal; the moments lower that metal by about 8 meV per Sr atom), fcc Cu and α-Ga.", "Our list of phases has no other structure of this formula, so none was compared."], "caution": "Some of these results are doubtful; see the notes after them.", "structure": {"cell": {"a": 20.331, "b": 5.54, "c": 7.784, "beta": 106.71}, "sites": [["Sr", "4i", 0.0952, 0, 0.442], ["Sr", "4i", 0.167, 0, 0.964], ["Sr", "4i", 0.2909, 0, 0.6802], ["Sr", "4i", 0.4646, 0, 0.2004], ["Cu", "2a", 0, 0, 0], ["Ga", "4i", 0.3148, 0, 0.2881]], "relaxed_in": "r²SCAN", "before_relaxation": {"source": "a calculated one from the Alexandria database", "space_group": "C2/m", "cell": {"a": 20.33, "b": 5.595, "c": 7.755, "beta": 106.28}, "sites": [["Sr", "4i", 0.0949, 0, 0.4393], ["Sr", "4i", 0.1656, 0, 0.9645], ["Sr", "4i", 0.2908, 0, 0.6811], ["Sr", "4i", 0.4651, 0, 0.203], ["Cu", "2a", 0, 0, 0], ["Ga", "4i", 0.3143, 0, 0.2845]]}}, "values": {"formation_energy_eV_per_atom": -0.139, "energy_above_hull_meV_per_atom": 63, "cohesive_energy_eV_per_atom": 2.31, "band_gap_eV": 0.0, "states_at_fermi_level_per_eV_per_atom": 0.57, "unenhanced_sommerfeld_coefficient_mJ_per_K2_per_mol_of_atoms": 1.35, "density_g_per_cm3": 3.58, "volume_Å3_per_atom": 38.17, "magnetic_order": "antiferromagnetic", "kind_of_order_is_decided_in_this_method": true, "net_moment_μB_per_formula_unit": 0.0, "dimensions_of_bonding": 3, "is_polar": false, "nearest_neighbours_Å": {"Sr–Ga": 3.23, "Sr–Cu": 3.36}, "neighbours": {"Sr1": "1 Cu at 3.43 Å, 2 Ga at 3.64 Å and 10 Sr at 3.88 to 4.37 Å", "Sr2": "3 Ga (1 at 3.32 and 2 at 3.48 Å), 1 Cu at 3.49 Å and 6 Sr at 3.80 to 3.90 Å", "Sr3": "3 Ga (1 at 3.23 and 2 at 3.56 Å) and 8 Sr at 3.80 to 3.95 Å", "Sr4": "1 Ga at 3.31 Å, 2 Cu at 3.36 Å and 9 Sr at 3.79 to 4.54 Å", "Cu": "8 Sr (4 at 3.36, 2 at 3.43 and 2 at 3.49 Å) [cube]", "Ga": "9 Sr at 3.23 to 3.64 Å"}, "lowest_mixture_of_other_formulas": [{"formula": "Sr", "share_of_atoms": 0.429}, {"formula": "Sr8Ga7", "space_group": "P2_13", "share_of_atoms": 0.39, "formation_energy_eV_per_atom": -0.481, "structure_is_from": "the Materials Project"}, {"formula": "SrCu", "space_group": "P6_3/mmc", "share_of_atoms": 0.182, "formation_energy_eV_per_atom": -0.076, "structure_is_from": "the Materials Project"}], "energy_above_that_mixture_meV_per_atom": 63}, "notes_on_the_results": {"notes": ["Only some starts reach its moments, and DFT often gives such a metal moments that the real one lacks, so this one's may not be real."]}, "run_times": {"relaxation_and_ground_state": ["The learned potential PET-MAD, first guess at the structure, which DFT may not use (11 atoms): 10 s on 4 vCPUs (AMD EPYC).", "r²SCAN single point, 2 runs (11 atoms): 15 s (100 k-points, light settings) and 47 s (24 k-points, spin-polarised) on 4 vCPUs (AMD EPYC).", "r²SCAN single point, 8 runs (11 atoms, 100 k-points, spin-polarised, light settings): 16 to 60 s each on 16 vCPUs (AMD EPYC), summing to 4.4 min.", "r²SCAN relaxation, 3 runs (11 atoms): from 18 s (243 k-points, 2 steps) to 3.0 min (243 k-points, spin-polarised, 5 steps) on 16 vCPUs (AMD EPYC), summing to 3.6 min.", "r²SCAN single point with band energies (11 atoms, 243 k-points, bands at 164 k-points, spin-polarised): 2.3 min on 16 vCPUs (AMD EPYC).", "Together these used 2.8 vCPU-hours."]}}